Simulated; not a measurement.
{"formula": "Ga", "space_group": "R-3m", "property": "orbital make-up of the electronic states", "method": {"name": "r²SCAN, with Löwdin's projections of the states", "program": "our DFT code", "known_error": "In our tests on 61 crystals, our DFT code and VASP agreed within 0.05 eV on a centre and 1 point on a share nine times in ten, but another choice of orbitals often changes a share by 10 to 60% of itself, and typically moves a centre by 0.1 eV, or by 0.3 for an early metal's d and 0.7 for a metal's p."}, "notes": ["Our DFT code projects the states on free atoms' orbitals, made orthogonal by Löwdin's method, and our own script averages over energy, so counts and shares are approximate.", "A shell's centre is the mean energy of the middle 80% of its filled states, over all its element's atoms, and its marks are the means around their 10% and 90% points. Its count includes its share of the bonds, so a formally empty shell has one too.", "Energies are from the Fermi level, and states are counted down to −17 eV. A shell may have gaps between its marks, so its centre is a mean and needn't be a level. Weight in a distant band can pull a mark far out, and the centre too.", "Densities of states are of both spins, and are converged to about 5%, except beside narrow peaks and in dips. Those at the Fermi level are averaged over about 0.1 eV, so beside a steep edge they take in its tail.", "The rest of the states lies in shells that aren't named, such as most elements' outer s, or in no orbital, as between the atoms.", "The remaining notes are on the crystal's structure and ground state.", "A real form can lie above another if it is made at high pressure or temperature. DFT can also misrank two forms, as r²SCAN puts rutile above anatase, and hcp Co above bcc."], "caution": "The crystal's structure or ground state is in some doubt; see the notes after the results.", "values": {"filled_shells": {"Ga 4s": {"electrons_per_atom": 1.1, "centre_eV": -5.65, "lower_mark_eV": -10.2, "upper_mark_eV": -1.3}, "Ga 4p": {"electrons_per_atom": 1.8, "centre_eV": -4.26, "lower_mark_eV": -9.4, "upper_mark_eV": -0.7}}, "states_at_the_fermi_level_per_eV_per_atom": 0.34, "mean_states_per_eV_per_atom_in_ranges_from_the_fermi_level": {"−1.5 to 0 eV": 0.36, "−0.3 to 0 eV": 0.34, "0 to 0.3 eV": 0.34, "0 to 1.5 eV": 0.35}, "shares_at_the_fermi_level_percent": {"Ga 4p": 70, "Ga 4s": 28, "the rest": 2}, "states_at_the_fermi_level_per_eV_per_atom_of_its_element": {"Ga 4s": 0.096, "Ga 4p": 0.24}}, "structure": {"cell": {"a": 9.038, "c": 16.949}, "sites": [["Ga", "3a", 0, 0, 0], ["Ga", "9e", 0.5, 0, 0], ["Ga", "18h", 0.1006, 0.8994, 0.5773], ["Ga", "18h", 0.0999, 0.9001, 0.1781], ["Ga", "18h", 0.1624, 0.8376, 0.9377]], "relaxed_in": "r²SCAN", "starting_structure": "a measured one from the Crystallography Open Database"}, "ground_state": {"method": "r²SCAN", "program": "our DFT code", "energy_above_hull_meV_per_atom": 92, "magnetic_order": "none"}, "notes_on_the_results": {"notes": ["Within 1.5 eV of the Fermi level the density of states, per eV and atom and averaged over about 0.1 eV, is highest (0.40) at −1.35 eV. Within 1.5 eV of the Fermi level it is lowest (0.33) at −0.35 eV.", "The remaining notes are on the crystal's structure and ground state.", "Another structure of this formula, a measured one (COD 9008085) in space group Cmce, lies 91 meV per atom below the crystal."]}, "run_times": {"this_property": ["Our DFT code, r²SCAN single point with density of states (22 atoms, 5×5×5 k-mesh, 10×10×10 k-mesh for the density of states): 59 s on 16 vCPUs (AMD EPYC)."]}}